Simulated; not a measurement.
{"reaction": "SbMe2I → SbMe2 + I", "what": "Loss of I from iododimethylantimony as a radical, in the gas", "ligands": {"Me": "methyl"}, "about": "Each species is calculated as one uncharged molecule in vacuum, in its lowest form found, whatever its form in a real solid, liquid or vapour. Molecules are chosen to fill series, and some have never been made.", "series": ["Loss of I from MMe2I as a radical, in the gas", "Loss of X from SbMe2X as a radical, in the gas", "Loss of I from SbIZ2 as a radical, in the gas"], "method": {"program": "The DFT code, in Gaussian basis sets, with all electrons and scalar relativity (X2C).", "structures": "Shapes, conformers and spins were searched with the learned potential OrbMol-v2. The lowest few of each spin were then relaxed in PBE0-D3(BJ), which also gave the harmonic vibrations. That used x2c-TZVPPall on C and H, and the energies' basis on other atoms.", "energies": "Single points on those structures, each with a search for lower electronic states, in x2c-TZVPPall (quadruple zeta from K on) with added diffuse functions, and with no counterpoise correction. Open shells are unrestricted, and so is a singlet where that lowers it. Each species has the spin that is lowest in ωB97M-V, which is the main method. ωB97M(2) is a double hybrid.", "CCSD(T)": "On restricted Hartree–Fock orbitals, in x2c-TZVPPall, plus MP2's change on going to x2c-QZVPPall with added diffuse functions. Hf to Hg instead have cc-pwCVTZ-PP and cc-pwCVQZ-PP, with core potentials. The valence is correlated, with any shells just under it, and the rest is frozen. It isn't extrapolated to a complete basis.", "thermal_terms": "An ideal gas at 1 bar, of rigid rotors with PBE0-D3(BJ)'s unscaled harmonic vibrations. The entropy of modes under about 100 cm⁻¹ is damped by Grimme's formula. Only one conformer counts, so entropies and free energies of floppy molecules are rough. All the methods share these terms, and the spin–orbit shift.", "charges_and_bond_orders": "Intrinsic charges and spin populations come from the DFT code's own form of intrinsic atomic orbitals, and bond orders are Wiberg–Mayer indices in similar orbitals.", "spin_orbit_coupling": "Its shift is that of self-consistent two-component PBE0, in a triple-zeta basis with spin–orbit core potentials on heavy atoms. A light degenerate radical has its first-order lowering instead, and a free F, Cl or Br atom has its hydride's shift plus that lowering (an atom's from the DFT code's built-in PBE atom)."}, "check_against_measurements": "On 36 measured main-group bond enthalpies (nearly all to H, halogens or alkyls, and none of them to Ga or In), ωB97M-V is off by a mean of 10 kJ/mol (3.1%), and passes the marks that were set beforehand. Its changes between like molecules are 18% off, and 40 of the 40 clear ones have the right sign. The other methods' mean errors are PBE0-D3(BJ) 4.7% on 39, r²SCAN-D4 5.4% on 39, ωB97M(2) 3.3%, CCSD(T) 3.3% on 38. Cases that the two ωB97M functionals were probably fitted to don't count for those.", "check_of_the_search": "Of 139 random reactions that were searched again, with 2.5 times the effort and other random starts, 0 of 263 species and 2 of 32 saddles came out over 4 kJ/mol lower. The largest fall in a barrier was 41 kJ/mol (13%). The reaction enthalpies moved by a mean of 0.1 kJ/mol (0.04%). That leaves out 1 whose repeat hadn't ended.", "products_less_reactants": {"enthalpy_at_298_K_kJ_per_mol": {"ωB97M-V": 220.2, "PBE0-D3(BJ)": 235.1, "r²SCAN-D4": 229.2, "ωB97M(2)": 235.0, "CCSD(T)": 229.8}, "agreement": "The 5 values agree on its sign. They span 15 kJ/mol, or 7% of ωB97M-V's.", "its_parts_kJ_per_mol": {"ωB97M-V electronic energy": 254.6, "spin–orbit shift": -31.7, "PBE0-D3(BJ) zero-point energy": -4.2, "heating to 298 K": 1.5}, "PBE0-D3(BJ)_entropy_at_298_K_J_per_mol_K": 125, "ωB97M-V_Gibbs_energy_at_1_bar_kJ_per_mol": {"298 K": 183, "500 K": 157, "700 K": 132}, "D3(BJ)_dispersion's_part_of_PBE0's_value_kJ_per_mol": 9.9}, "the_broken_bond_in_PBE0-D3(BJ)": {"ligand": "I", "distances_Å": {"Sb–I": 2.735}, "bond_order": 0.91, "relaxed_force_constant_N_per_m": 142, "ligand's_intrinsic_charge_e": -0.28, "ligand's_Bader_charge_e": -0.42, "electronic_energy_to_part_the_unrelaxed_fragments_kJ_per_mol": 270, "their_relaxation_afterwards_kJ_per_mol": {"the rest": -1, "the ligand": 0}}, "ceilings_on_the_rate": {"method": "A rough ceiling, as no path was searched: the equilibrium constant, times the rate at which the two products would rejoin if every collision of hard spheres 5 Å across did so, and at most kT/h. A barrier to rejoining, a change of spin or the need to line up makes the real rate lower, perhaps by powers of ten. It's the forward rate alone, in the high-pressure limit, so a small molecule at a reactor's pressure can be far slower, and a surface far faster. The rates aren't checked against measurements, and an error of 10 kJ/mol changes one 8-fold at 300 °C. The methods share their entropies, whose error can be tenfold too, and isn't in the spread.", "200 °C": {"log10_of_the_rate_per_s": {"ωB97M-V": -8.1, "PBE0-D3(BJ)": -9.7, "r²SCAN-D4": -9.1, "ωB97M(2)": -9.7, "CCSD(T)": -9.1}, "spread_across_methods_in_powers_of_ten": 1.6, "in_ωB97M-V": {"set_by": "the products' parting", "ΔH_kJ_per_mol": 220, "log10_of_the_prefactor_of_exp(−ΔH/RT)_per_s": 16.2}}, "300 °C": {"log10_of_the_rate_per_s": {"ωB97M-V": -3.9, "PBE0-D3(BJ)": -5.2, "r²SCAN-D4": -4.7, "ωB97M(2)": -5.2, "CCSD(T)": -4.8}, "spread_across_methods_in_powers_of_ten": 1.4, "in_ωB97M-V": {"set_by": "the products' parting", "ΔH_kJ_per_mol": 220, "log10_of_the_prefactor_of_exp(−ΔH/RT)_per_s": 16.1}}, "400 °C": {"log10_of_the_rate_per_s": {"ωB97M-V": -0.9, "PBE0-D3(BJ)": -2.1, "r²SCAN-D4": -1.6, "ωB97M(2)": -2.1, "CCSD(T)": -1.7}, "spread_across_methods_in_powers_of_ten": 1.2, "in_ωB97M-V": {"set_by": "the products' parting", "ΔH_kJ_per_mol": 219, "log10_of_the_prefactor_of_exp(−ΔH/RT)_per_s": 16.1}}}, "species": [{"species": "SbMe2I", "name": "iododimethylantimony", "formula": "C2H6ISb", "spin": "singlet", "starts_relaxed": {"by the learned potential": 16, "by DFT, until clearly higher": 1}, "in_PBE0-D3(BJ)": {"bonds_to_the_centre": [{"ligand": "Me", "count": 2, "distances_Å": {"Sb–C": 2.15}, "bond_order": 0.95, "relaxed_force_constant_N_per_m": 210, "ligand's_intrinsic_charge_e": -0.22}, {"ligand": "I", "count": 1, "distances_Å": {"Sb–I": 2.735}, "bond_order": 0.91, "relaxed_force_constant_N_per_m": 142, "ligand's_intrinsic_charge_e": -0.28}], "angles_degrees": {"C–Sb–C": [94], "C–Sb–I": [95]}, "centre's_charge_e": {"intrinsic": 0.72, "Bader": 1.07}, "dipole_moment_D": 2.79, "highest_filled_level_eV": -6.79, "orbital_gap_eV": 5.17, "zero_point_energy_kJ_per_mol": 191.9, "entropy_at_298_K_J_per_mol_K": 377, "strongest_harmonic_infrared_bands_[cm⁻¹,km/mol]": [[199, 13], [526, 32], [774, 20], [841, 18], [3058, 14]], "atoms_Å": "Sb 0.000 0.000 0.000; C -1.519 1.130 1.020; H -1.935 0.534 1.830; H -1.089 2.047 1.419; H -2.302 1.380 0.303; C -1.187 -1.790 -0.117; H -1.641 -1.993 0.851; H -0.556 -2.626 -0.412; H -1.965 -1.642 -0.868; I 1.340 -0.730 2.270"}}, {"species": "SbMe2", "name": "dimethylantimony", "formula": "C2H6Sb", "spin": "doublet", "⟨S²⟩_in_ωB97M-V": 0.754, "starts_relaxed": {"by the learned potential": 16, "by DFT, until clearly higher": 1}, "in_PBE0-D3(BJ)": {"bonds_to_the_centre": [{"ligand": "Me", "count": 2, "distances_Å": {"Sb–C": 2.16}, "bond_order": 0.97, "relaxed_force_constant_N_per_m": 205, "ligand's_intrinsic_charge_e": -0.23}], "angles_degrees": {"C–Sb–C": [93]}, "centre's_charge_e": {"intrinsic": 0.46, "Bader": 0.7}, "centre's_intrinsic_spin_population": 1.01, "dipole_moment_D": 0.82, "highest_filled_level_eV": -5.53, "orbital_gap_eV": 3.17, "zero_point_energy_kJ_per_mol": 187.7, "entropy_at_298_K_J_per_mol_K": 322, "strongest_harmonic_infrared_bands_[cm⁻¹,km/mol]": [[522, 40], [838, 24], [1455, 16], [3054, 23], [3163, 12]], "atoms_Å": "Sb 0.000 0.000 0.000; C 1.793 -0.312 -1.163; H 2.605 0.291 -0.754; H 2.077 -1.364 -1.120; H 1.621 -0.027 -2.200; C 0.912 -0.697 1.830; H 0.193 -0.646 2.646; H 1.244 -1.728 1.705; H 1.774 -0.073 2.070"}}, {"species": "I", "name": "iodine atom", "formula": "I", "smiles": "[I]", "spin": "doublet", "⟨S²⟩_in_ωB97M-V": 0.753}], "run_times": ["search over shapes, conformers and spins, with the learned potential OrbMol-v2, 2 runs (9 to 10 atoms): 25 s each on 4 vCPUs (AMD EPYC).", "PBE0-D3(BJ) relaxations and vibrations, in the DFT code, 3 runs (1 to 10 atoms): 6 to 184 s each on 4 vCPUs (AMD EPYC).", "single points in four functionals, with PBE0's charges and bond orders, in the DFT code, 3 runs (1 to 10 atoms): 7 to 122 s each on 4 vCPUs (AMD EPYC).", "PBE0 single points without and with spin–orbit coupling, in the DFT code, 3 runs (1 to 10 atoms): 4 to 20 s each on 4 vCPUs (AMD EPYC).", "CCSD(T) in a triple-zeta basis, and MP2 in a quadruple-zeta one, in the DFT code (10 atoms): 48 s on 16 vCPUs (AMD EPYC).", "CCSD(T) in a triple-zeta basis, and MP2 in a quadruple-zeta one, in the DFT code (9 atoms): 71 s on 8 vCPUs (Intel Xeon).", "CCSD(T) in a triple-zeta basis, and MP2 in a quadruple-zeta one, in the DFT code (1 atoms): 5 s on 4 vCPUs (AMD EPYC).", "PBE0-D3(BJ) single points of the two unrelaxed fragments, in the DFT code (9 atoms): 9 s on 4 vCPUs (AMD EPYC)."]}